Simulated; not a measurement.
{"formula": "U2Re2C3", "space_group": "C2/m", "property": "Bader charges", "method": {"name": "r²SCAN, with Bader's analysis of the density", "program": "our DFT code", "known_error": "In our tests on over 100 crystals, our DFT code's and VASP's mean charges of an element differed by 0.01 e in the median, and by about 0.3 e at most, in perchlorates, where our DFT code's match a calculation with all the electrons."}, "notes": ["Sites are numbered by element in the order of the structure's list, and are given only where an element's atoms differ by 0.05 e or more.", "A Bader charge is not an oxidation state: in a salt it's usually smaller, and in an alloy it also counts how the atoms share the space.", "Our own script averages the atoms' charges, and gives any maximum of the density on a bond between two like atoms of a non-metal or metalloid to those atoms.", "Electrons between the atoms, as in an electride, count as an atom's unless the density has a maximum there.", "The values leave out spin–orbit coupling.", "The remaining notes are on the crystal's structure and ground state.", "A partly filled 5f shell has several states in r²SCAN, and a calculation can end in one that is up to 0.1 eV per atom above the lowest, with another gap and another ranking of the magnetic orders. In our tests, r²SCAN's volumes for metals with moments on uranium ran from 4% too small to 7% too large. In our tests against measurement, r²SCAN bound uranium's carbides too weakly, by 0.05 to 0.3 eV per atom, and most where they have least carbon.", "DFT can miss strong correlation in the 5f bands of uranium, so the real states at the Fermi level may be quite different.", "r²SCAN can give a metal moments that are too large, or that the real one lacks, and can choose the wrong order."], "caution": "The crystal's structure or ground state is in some doubt; see the notes after the results.", "values": {"mean_charges_e": {"U": 1.59, "Re": 0.55, "C": -1.43}, "charges_of_unlike_sites_e": {"C1": -1.48, "C2": -1.41}, "mean_basin_volumes_Å3": {"U": 17.9, "Re": 15.7, "C": 10.1}}, "structure": {"cell": {"a": 11.414, "b": 3.116, "c": 5.662, "beta": 104.42}, "sites": [["U", "4i", 0.3982, 0, 0.6674], ["Re", "4i", 0.1564, 0, 0.8823], ["C", "2a", 0, 0, 0], ["C", "4i", 0.2569, 0, 0.2589]], "relaxed_in": "r²SCAN", "starting_structure": "a calculated one from the Materials Project"}, "ground_state": {"method": "r²SCAN", "program": "our DFT code", "energy_above_hull_meV_per_atom": 109, "magnetic_order": "antiferromagnetic"}, "notes_on_the_results": {"notes": ["The remaining notes are on the crystal's structure and ground state.", "The crystal lies 109 meV per atom above another structure of this formula, one from the Materials Project in space group C2/m too but with its atoms arranged differently.", "The ground state's moments on uranium are the spins alone, without the orbital moments that spin–orbit coupling brings. The real moments on uranium, and their order, may be quite different, and in many such metals they vanish."]}, "run_times": {"this_property": ["Our DFT code, r²SCAN single point with Bader charges (14 atoms, 432 k-points, spin-polarised): 5.2 min on 16 vCPUs (Intel Xeon)."]}}